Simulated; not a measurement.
{"material": "amorphous SiO₂/largely crystalline HfO₂ with an oxide layer of 75% Gd and 25% Ba", "family": "dipole layers between amorphous silica and largely crystalline hafnia", "design": {"dopant": "Ba", "codopant": "Gd", "share": 75}, "added_cations_1e14_per_cm2": {"Ba": 1.81, "Gd": 5.44}, "method": "Learned potentials made this structure. NEP89 quenched the two films, and PET-MAD relaxed them, and then, with every mass set to 25 u, melted the middle of the stack at 5000 K, held it at 3200 K for 4.5 ps, cooled it to 1400 K in 9 ps and then to 100 K, and relaxed it. r²SCAN in VASP at 420 eV (PAW, Γ point, dipole correction) then relaxed it for up to 12 steps, towards 0.12 eV/Å. Atoms tagged 0 stayed where the potentials put them, and those tagged 2 moved as one body. A threshold shift is the vacuum step of a blank, which is the same stack with a layer of HfO₂, less this stack's. The learned potential is poor for open 4f shells, so it melted Y in place of Gd, and only the DFT relaxation tells the two apart. There Gd is trivalent, with its 4f electrons held in the core, so their levels are left out of the gap. Our DFT code has no PAW file of Eu, Gd or Yb with 4f in the core, so VASP calculated these cells. The undoped ones are our DFT code's.", "check_against_measurements": "This method missed its check: for six elements, differences between mean shifts were 0.32 V off, where 0.25 was allowed and predicting no change gives 0.44. That supports a large change's direction, and not its size. The other quantities are unchecked. No measured shift was compared for Ba. Measured with Gd alone, in other stacks: about −0.35 V from a cap of unknown dose, though +0.11 V without the gate's silicon overlayer (Caraveo-Frescas et al., Applied Physics Letters, 2012).", "limits": "There is no silicon channel, gate metal or fixed charge, and the layer was put at the interface by hand. The potentials have no explicit long-range electrostatics. PET-MAD's energies favour large dipoles more than r²SCAN's do, so it probably exaggerates differences between layers. The slab's free faces can set its gap. The melt's height is fixed by an assumed volume for each oxide, which the added thickness mostly repeats.", "note": "This is one small glass. Its step scatters from glass to glass by 0.6 to 1.2 V, depending on the layer, so only the mean of many is a prediction. A state's shares are of its weight inside VASP's PAW spheres, and another division would give other shares.", "zero_of_the_shifts": "The blank only adds HfO₂ to HfO₂, which should shift nothing, yet its vacuum step lies 0.26 ± 0.05 V from that of the stack with no layer, for an unknown cause. So the zero of these shifts is unsure by about that much, and those from the blank were mostly more negative than the measured ones.", "threshold_shift_of_all_cells_V": {"mean": -0.857, "standard_error": 0.074, "cells": 128, "mean_from_the_stack_with_no_layer": -0.592}, "r2SCAN": {"vacuum_step_hafnia_less_silica_eV": -0.101, "slab_gap_eV": 3.832, "highest_filled_state_shares": {"O": 0.89, "Si": 0.0, "Hf": 0.07, "Gd": 0.03, "Ba": 0.0}, "lowest_empty_state_shares": {"O": 0.47, "Si": 0.51, "Hf": 0.0, "Gd": 0.02, "Ba": 0.0}, "threshold_shift_V": -1.166, "largest_force_left_eV_per_angstrom": 0.305, "dopants": {"Ba": {"effective_coordination_number": 7.02, "oxygen_bond_angstrom": 2.785, "share_of_its_oxygens_on_Si": 0.33, "share_of_its_oxygens_on_Hf": 0.67}, "Gd": {"effective_coordination_number": 5.15, "oxygen_bond_angstrom": 2.266, "share_of_its_oxygens_on_Si": 0.46, "share_of_its_oxygens_on_Hf": 0.5}}, "Si_O_Si_bridges": 43, "oxygens_on_one_Si": 10, "O_O_bonds": 0}, "structure_from_the_learned_potentials": {"cell_angstrom": [10.5, 10.5, 29.0], "elements": "O O Si O O O O O O Si Si O Si Si Si O O O Si O O O Si O O O Si Si O O Si O O O Si O Si O O Si O O O O O Si O Si O Si Si O O Si Si Si O O O O O Si O O O O Si Si O O O O Hf O O Hf Hf O O Hf O O O Hf O O O O O O O O O Hf O O O Hf Hf O O Hf O Hf O O Hf O Hf O Hf O O O Hf O Hf Hf O O O O O Hf Hf O Hf Hf Hf Hf O O O O O O Hf O O O O Hf O O Gd Gd O Ba Gd O Gd O O O O O O O Gd Ba O Gd O", "tags": "0111101110000010111110111110000101101110001000100110001101101110110101012112212111112221121122221122211112222121211112222211211211111122112222221111111111111111111", "positions_angstrom": [[4.499, 5.243, 7.99], [1.871, 2.054, 9.526], [4.542, 4.248, 14.67], [4.967, 5.684, 15.365], [10.421, 9.817, 14.194], [5.368, 9.921, 7.82], [7.562, 4.911, 12.913], [9.269, 9.44, 11.309], [9.593, 4.931, 10.798], [0.792, 3.009, 8.641], [7.914, 2.068, 6.366], [8.447, 5.785, 8.5], [2.76, 0.124, 5.626], [0.438, 2.083, 5.856], [9.024, 6.236, 9.986], [2.792, 8.955, 5.213], [1.862, 5.747, 12.346], [10.159, 7.399, 9.796], [2.208, 7.307, 12.489], [7.961, 6.826, 11.07], [0.791, 9.88, 9.678], [0.823, 3.657, 5.471], [5.152, 7.799, 11.451], [6.185, 1.287, 9.744], [1.77, 0.699, 11.674], [7.839, 2.802, 11.16], [1.202, 2.049, 12.526], [3.788, 9.513, 8.014], [1.086, 4.467, 7.922], [6.609, 2.054, 5.361], [2.963, 7.455, 6.043], [5.282, 6.783, 10.111], [4.731, 3.863, 5.736], [5.49, 1.806, 11.987], [4.79, 5.256, 9.634], [4.02, 1.155, 5.208], [2.967, 4.593, 12.009], [1.08, 8.301, 11.858], [3.571, 7.753, 11.768], [8.201, 5.135, 7.043], [9.337, 1.757, 5.613], [6.716, 5.608, 6.474], [10.182, 2.604, 12.122], [8.079, 3.522, 7.07], [2.84, 0.066, 7.245], [6.01, 0.874, 8.236], [5.753, 3.971, 10.102], [5.057, 2.26, 5.894], [9.622, 5.495, 6.272], [9.354, 3.33, 10.898], [6.27, 2.547, 10.749], [3.342, 8.028, 7.52], [1.396, 0.926, 5.166], [5.08, 5.308, 6.461], [1.978, 0.463, 10.004], [7.491, 6.455, 12.614], [7.493, 1.018, 7.557], [1.254, 1.582, 14.05], [5.588, 9.405, 11.532], [1.676, 6.366, 6.06], [3.443, 4.923, 10.488], [5.504, 0.229, 12.613], [9.912, 2.879, 9.457], [4.261, 6.503, 5.663], [3.332, 10.098, 9.554], [2.328, 7.687, 14.059], [0.707, 5.04, 6.41], [0.033, 8.777, 10.627], [0.707, 1.94, 7.438], [2.206, 3.21, 12.079], [5.08, 1.998, 7.507], [4.216, 0.047, 13.572], [8.981, 4.821, 22.295], [5.484, 10.302, 20.179], [1.951, 5.705, 16.498], [3.73, 2.234, 23.401], [7.23, 2.235, 23.403], [2.003, 2.379, 19.628], [5.479, 6.183, 23.776], [1.984, 9.345, 18.22], [3.904, 10.348, 18.15], [5.521, 7.488, 19.838], [0.295, 0.145, 18.141], [8.999, 9.078, 18.472], [0.226, 8.958, 22.019], [8.982, 3.379, 23.825], [3.729, 8.957, 22.016], [3.977, 2.517, 17.889], [7.022, 2.54, 17.909], [3.734, 6.235, 21.817], [9.979, 5.298, 17.926], [2.035, 10.295, 20.111], [7.224, 8.956, 22.018], [8.974, 10.07, 22.302], [7.228, 6.237, 21.817], [8.975, 0.935, 23.775], [6.929, 5.179, 18.018], [0.004, 6.218, 19.601], [5.477, 10.073, 22.305], [7.234, 3.707, 22.009], [1.979, 3.376, 23.819], [0.314, 1.38, 19.745], [5.513, 2.328, 20.007], [5.507, 3.731, 18.554], [8.884, 5.053, 20.239], [0.23, 6.237, 21.816], [5.482, 4.823, 22.294], [5.478, 0.938, 23.782], [0.226, 7.48, 23.405], [3.327, 7.792, 18.424], [3.728, 7.481, 23.405], [5.788, 3.222, 14.804], [8.974, 8.625, 23.83], [5.478, 5.008, 20.195], [9.013, 3.556, 17.376], [1.922, 5.492, 20.061], [7.32, 6.358, 19.69], [0.228, 2.234, 23.399], [1.978, 6.181, 23.772], [3.732, 3.705, 22.007], [1.978, 0.934, 23.772], [0.226, 0.986, 21.816], [0.469, 7.966, 18.466], [7.287, 1.238, 19.612], [7.224, 7.481, 23.406], [2.089, 9.382, 16.19], [2.349, 3.879, 17.157], [1.978, 10.068, 22.3], [5.518, 8.955, 18.498], [3.788, 6.261, 19.691], [3.938, 5.063, 18.099], [3.284, 3.556, 15.433], [5.335, 8.254, 16.551], [7.134, 10.282, 18.214], [3.736, 0.986, 21.818], [1.978, 8.624, 23.828], [3.749, 1.248, 19.653], [0.536, 2.911, 17.091], [7.225, 0.987, 21.819], [0.23, 3.706, 22.005], [5.475, 8.628, 23.834], [1.982, 4.82, 22.294], [8.978, 6.183, 23.774], [5.48, 3.381, 23.82], [10.369, 0.656, 15.971], [7.846, 3.289, 14.222], [8.77, 2.083, 15.826], [10.386, 6.983, 15.718], [6.872, 6.485, 16.226], [7.403, 7.73, 18.056], [8.586, 9.42, 13.281], [8.253, 7.302, 13.805], [8.97, 7.577, 19.943], [8.36, 4.774, 15.76], [4.154, 4.595, 13.103], [9.141, 2.369, 19.232], [6.859, 0.253, 13.533], [8.972, 10.418, 20.129], [2.077, 9.959, 13.847], [5.474, 0.892, 16.014], [5.973, 7.082, 12.644], [3.437, 7.228, 16.066], [9.204, 9.25, 16.51]]}, "structure_after_r2SCAN": {"cell_angstrom": [10.5, 10.5, 29.0], "elements": "O O Si O O O O O O Si Si O Si Si Si O O O Si O O O Si O O O Si Si O O Si O O O Si O Si O O Si O O O O O Si O Si O Si Si O O Si Si Si O O O O O Si O O O O Si Si O O O O Hf O O Hf Hf O O Hf O O O Hf O O O O O O O O O Hf O O O Hf Hf O O Hf O Hf O O Hf O Hf O Hf O O O Hf O Hf Hf O O O O O Hf Hf O Hf Hf Hf Hf O O O O O O Hf O O O O Hf O O Gd Gd O Ba Gd O Gd O O O O O O O Gd Ba O Gd O", "tags": "0111101110000010111110111110000101101110001000100110001101101110110101012112212111112221121122221122211112222121211112222211211211111122112222221111111111111111111", "positions_angstrom": [[4.499, 5.243, 7.99], [1.898, 2.075, 9.474], [4.396, 4.341, 14.484], [4.85, 5.771, 15.157], [10.317, 10.009, 13.856], [5.368, 9.921, 7.82], [7.196, 4.968, 12.668], [9.095, 9.452, 11.116], [9.531, 4.98, 10.807], [0.792, 3.009, 8.641], [7.914, 2.068, 6.366], [8.447, 5.785, 8.5], [2.76, 0.124, 5.626], [0.438, 2.083, 5.856], [8.991, 6.283, 9.962], [2.792, 8.955, 5.213], [1.718, 5.808, 12.064], [10.124, 7.426, 9.708], [2.074, 7.35, 12.31], [7.888, 6.902, 10.983], [0.728, 9.936, 9.579], [0.823, 3.657, 5.471], [5.014, 7.943, 11.322], [6.205, 1.352, 9.718], [1.68, 0.747, 11.587], [7.804, 2.849, 11.131], [1.159, 2.097, 12.46], [3.788, 9.513, 8.014], [1.086, 4.467, 7.922], [6.609, 2.054, 5.361], [2.963, 7.455, 6.043], [5.189, 6.867, 10.037], [4.731, 3.863, 5.736], [5.359, 1.955, 11.864], [4.763, 5.317, 9.601], [4.02, 1.155, 5.208], [2.855, 4.654, 11.847], [0.945, 8.38, 11.752], [3.429, 7.88, 11.617], [8.201, 5.135, 7.043], [9.337, 1.757, 5.613], [6.716, 5.608, 6.474], [10.122, 2.647, 12.109], [8.079, 3.522, 7.07], [2.84, 0.066, 7.245], [6.01, 0.874, 8.236], [5.778, 4.079, 10.037], [5.057, 2.26, 5.894], [9.622, 5.495, 6.272], [9.322, 3.376, 10.874], [6.231, 2.649, 10.681], [3.342, 8.028, 7.52], [1.396, 0.926, 5.166], [5.08, 5.308, 6.461], [1.932, 0.482, 9.946], [7.301, 6.522, 12.482], [7.493, 1.018, 7.557], [1.292, 1.661, 13.98], [5.465, 9.541, 11.344], [1.676, 6.366, 6.06], [3.386, 4.926, 10.344], [5.402, 0.356, 12.434], [9.91, 2.914, 9.45], [4.261, 6.503, 5.663], [3.292, 10.101, 9.534], [2.203, 7.633, 13.896], [0.707, 5.04, 6.41], [-0.078, 8.847, 10.508], [0.707, 1.94, 7.438], [2.116, 3.26, 11.942], [5.08, 1.998, 7.507], [4.133, 0.144, 13.389], [8.808, 5.081, 21.921], [5.304, 10.52, 19.817], [1.718, 5.693, 16.32], [3.557, 2.494, 23.026], [7.057, 2.495, 23.028], [1.867, 2.604, 19.065], [5.306, 6.443, 23.401], [1.813, 9.508, 17.932], [3.726, 10.504, 17.825], [5.337, 7.679, 19.483], [0.097, 0.258, 17.846], [8.844, 9.267, 18.122], [0.053, 9.217, 21.645], [8.809, 3.639, 23.45], [3.556, 9.216, 21.642], [3.923, 2.666, 17.547], [6.926, 2.774, 17.607], [3.56, 6.495, 21.442], [9.774, 5.459, 17.603], [1.863, 10.561, 19.762], [7.051, 9.215, 21.643], [8.801, 10.329, 21.928], [7.054, 6.497, 21.442], [8.802, 1.195, 23.4], [6.754, 5.415, 17.678], [-0.163, 6.402, 19.248], [5.304, 10.333, 21.931], [7.061, 3.966, 21.634], [1.806, 3.636, 23.444], [0.18, 1.583, 19.373], [5.383, 2.534, 19.652], [5.389, 3.945, 18.212], [8.701, 5.286, 19.888], [0.057, 6.497, 21.441], [5.309, 5.083, 21.919], [5.305, 1.198, 23.407], [0.053, 7.74, 23.031], [3.103, 7.948, 18.159], [3.555, 7.741, 23.031], [5.619, 3.294, 14.603], [8.8, 8.885, 23.455], [5.325, 5.216, 19.842], [8.853, 3.689, 17.041], [1.754, 5.68, 19.721], [7.151, 6.577, 19.34], [0.055, 2.493, 23.025], [1.804, 6.441, 23.397], [3.559, 3.965, 21.632], [1.805, 1.194, 23.398], [0.052, 1.246, 21.441], [0.316, 8.118, 18.13], [7.165, 1.459, 19.272], [7.051, 7.74, 23.032], [1.892, 9.529, 15.932], [2.18, 3.902, 16.974], [1.804, 10.328, 21.926], [5.386, 9.148, 18.174], [3.628, 6.429, 19.364], [3.785, 5.237, 17.767], [3.109, 3.682, 15.207], [5.144, 8.428, 16.261], [6.981, 10.499, 17.883], [3.562, 1.246, 21.444], [1.804, 8.884, 23.454], [3.64, 1.44, 19.285], [0.347, 3.008, 16.797], [7.052, 1.246, 21.444], [0.057, 3.966, 21.63], [5.302, 8.888, 23.46], [1.808, 5.08, 21.919], [8.805, 6.443, 23.399], [5.307, 3.641, 23.446], [10.292, 0.821, 15.679], [7.665, 3.296, 13.93], [8.602, 2.159, 15.571], [10.247, 6.966, 15.478], [6.766, 6.726, 15.865], [7.213, 7.965, 17.755], [8.441, 9.476, 13.156], [8.087, 7.295, 13.702], [8.815, 7.782, 19.565], [8.233, 4.836, 15.443], [4.035, 4.74, 12.924], [9.004, 2.562, 18.936], [6.772, 0.424, 13.322], [8.806, 10.622, 19.778], [2.006, 9.951, 13.686], [5.288, 1.007, 15.753], [5.848, 7.285, 12.532], [3.275, 7.199, 15.947], [9.004, 9.337, 16.139]]}, "run_times": ["melt and quench of 2 cells with the learned potential PET-MAD, 64 runs (163 atoms): 2,073 to 5,103 s each on 4 vCPUs (AMD EPYC, Intel Xeon).", "r²SCAN relaxation in VASP, 128 runs (163 atoms): 1,079 to 4,768 s each on 16 vCPUs (AMD EPYC, Intel Xeon).", "HSE06 single point in VASP, 4 runs (163 atoms): 1,829 to 2,457 s each on 16 vCPUs (AMD EPYC, Intel Xeon)."]}